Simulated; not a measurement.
{"series": "Loss of an alkene from OtBu in MMe3(OtBu), in the gas", "what_changes": "the central atom, M", "about": "These values are gathered from the members' own records, and the series may have further members that aren't given here. A pair of members is compared in the methods that have both. The methods disagree on it if two put it in opposite orders, each by more than any stated margin, and it's otherwise too close to tell if one is within that margin. Signs are counted likewise. A percentage is null where the mean size is within the margin. Agreement between methods doesn't show that they're right.", "quantities": [{"quantity": "the reaction's enthalpy at 298 K, in kJ/mol", "methods_and_checks": ["Single points, in Gaussian bases, on PBE0-D3(BJ) structures, with shared vibrational and spin–orbit terms. CCSD(T) is in a triple-zeta basis, with MP2's correction to quadruple zeta. A member may never have been made. The check that follows covers only the members that are marked as within it. On 16 measured enthalpies of reductive elimination (of H2, CH4, SiH4 or a halogen, mostly from groups 13 and 14), ωB97M-V is off by a mean of 11 kJ/mol (3.7%), and passes the marks that were set beforehand."], "members": [{"member": "SiMe3(OtBu)", "ωB97M-V": 58.6, "PBE0-D3(BJ)": 61.3, "r²SCAN-D4": 57.9, "ωB97M(2)": 58.8, "CCSD(T)": 55.5}, {"member": "GeMe3(OtBu)", "ωB97M-V": 58.0, "PBE0-D3(BJ)": 60.2, "r²SCAN-D4": 57.5, "ωB97M(2)": 59.2, "CCSD(T)": 56.4}, {"member": "SnMe3(OtBu)", "ωB97M-V": 61.5, "PBE0-D3(BJ)": 64.2, "r²SCAN-D4": 61.5, "ωB97M(2)": 63.0, "CCSD(T)": 60.6}], "agreement": {"margin": 4.0, "all methods": {"on_each_member's_sign": {"agree": 3, "disagree": 0}, "on_each_pair's_order": {"agree": 0, "disagree": 0, "too_close_to_tell": 3}}, "PBE0-D3(BJ) against ωB97M-V": {"on_each_member's_sign": {"agree": 3, "disagree": 0}, "on_each_pair's_order": {"agree": 0, "disagree": 0, "too_close_to_tell": 3}, "mean_difference": 2.53, "mean_absolute_difference_as_percent_of_the_mean_size": 4.3, "mean_absolute_difference_in_changes_between_members_as_percent_of_their_mean_size": null}, "r²SCAN-D4 against ωB97M-V": {"on_each_member's_sign": {"agree": 3, "disagree": 0}, "on_each_pair's_order": {"agree": 0, "disagree": 0, "too_close_to_tell": 3}, "mean_difference": -0.4, "mean_absolute_difference_as_percent_of_the_mean_size": 0.7, "mean_absolute_difference_in_changes_between_members_as_percent_of_their_mean_size": null}, "ωB97M(2) against ωB97M-V": {"on_each_member's_sign": {"agree": 3, "disagree": 0}, "on_each_pair's_order": {"agree": 0, "disagree": 0, "too_close_to_tell": 3}, "mean_difference": 0.967, "mean_absolute_difference_as_percent_of_the_mean_size": 1.6, "mean_absolute_difference_in_changes_between_members_as_percent_of_their_mean_size": null}, "CCSD(T) against ωB97M-V": {"on_each_member's_sign": {"agree": 3, "disagree": 0}, "on_each_pair's_order": {"agree": 0, "disagree": 0, "too_close_to_tell": 3}, "mean_difference": -1.87, "mean_absolute_difference_as_percent_of_the_mean_size": 3.1, "mean_absolute_difference_in_changes_between_members_as_percent_of_their_mean_size": null}}}, {"quantity": "the saddle point's enthalpy over the separate reactants at 298 K, in kJ/mol", "methods_and_checks": ["Single points, in Gaussian bases, on PBE0-D3(BJ) structures, with shared vibrational and spin–orbit terms. CCSD(T) is in a triple-zeta basis, with MP2's correction to quadruple zeta. A member may never have been made. The check that follows covers only the members that are marked as within it. A check on 9 measured activation energies (of β-hydride elimination from alkyls of B, Al and Ga, and of the decay of SiH4, Si2H6 and GeH4) missed its marks, as only 5 gave a saddle in PBE0. With ωB97M-V added for such saddles, 9 of the same cases give one, and ωB97M-V is off by a mean of 10 kJ/mol (6.3%), and most on Si2H6, whose saddle lies under its products. Its changes between like molecules are 83% off, and too few are clear for a verdict."], "members": [{"member": "SiMe3(OtBu)", "ωB97M-V": 239.6, "PBE0-D3(BJ)": 231.3, "r²SCAN-D4": 215.2, "ωB97M(2)": 241.0, "CCSD(T)": 246.1}, {"member": "GeMe3(OtBu)", "ωB97M-V": 247.0, "PBE0-D3(BJ)": 237.2, "r²SCAN-D4": 221.7, "ωB97M(2)": 246.4, "CCSD(T)": 250.6}, {"member": "SnMe3(OtBu)", "ωB97M-V": 250.2, "PBE0-D3(BJ)": 240.7, "r²SCAN-D4": 227.2, "ωB97M(2)": 249.4, "CCSD(T)": 252.3}], "agreement": {"margin": 4.0, "all methods": {"on_each_member's_sign": {"agree": 3, "disagree": 0}, "on_each_pair's_order": {"agree": 2, "disagree": 0, "too_close_to_tell": 1}}, "PBE0-D3(BJ) against ωB97M-V": {"on_each_member's_sign": {"agree": 3, "disagree": 0}, "on_each_pair's_order": {"agree": 2, "disagree": 0, "too_close_to_tell": 1}, "mean_difference": -9.2, "mean_absolute_difference_as_percent_of_the_mean_size": 3.7, "mean_absolute_difference_in_changes_between_members_as_percent_of_their_mean_size": 14.2}, "r²SCAN-D4 against ωB97M-V": {"on_each_member's_sign": {"agree": 3, "disagree": 0}, "on_each_pair's_order": {"agree": 2, "disagree": 0, "too_close_to_tell": 1}, "mean_difference": -24.2, "mean_absolute_difference_as_percent_of_the_mean_size": 9.9, "mean_absolute_difference_in_changes_between_members_as_percent_of_their_mean_size": 21.7}, "ωB97M(2) against ωB97M-V": {"on_each_member's_sign": {"agree": 3, "disagree": 0}, "on_each_pair's_order": {"agree": 2, "disagree": 0, "too_close_to_tell": 1}, "mean_difference": 0.0, "mean_absolute_difference_as_percent_of_the_mean_size": 0.4, "mean_absolute_difference_in_changes_between_members_as_percent_of_their_mean_size": 20.8}, "CCSD(T) against ωB97M-V": {"on_each_member's_sign": {"agree": 3, "disagree": 0}, "on_each_pair's_order": {"agree": 2, "disagree": 0, "too_close_to_tell": 1}, "mean_difference": 4.07, "mean_absolute_difference_as_percent_of_the_mean_size": 1.7, "mean_absolute_difference_in_changes_between_members_as_percent_of_their_mean_size": 41.5}}}]}